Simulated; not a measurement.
{"formula": "NiSnTe", "space_group": "Pca2_1", "property": "plasma frequency and Fermi velocity", "method": {"name": "r²SCAN", "program": "The DFT code and BoltzTraP2 26.3.1", "known_error": "In our tests on 28 metals, its plasma frequencies missed the measured ones by 13% in the median and were mostly too high, most of all in the magnets Fe and FeSn, at 1.7 and 2.6 times the measured."}, "notes": ["BoltzTraP2 interpolated the bands from 389 irreducible k-points. The sums over the Fermi surface are at 300 K, without spin–orbit coupling. The plasma frequency is Drude's, unscreened. All electrons are taken to have one mean free path λ, which isn't calculated. Correlations that make electrons heavier are left out."], "structure": {"cell": {"a": 6.316, "b": 6.317, "c": 6.313}, "sites": [["Ni", "4a", 0.0034, 0.245, 0], ["Sn", "4a", 0.1376, 0.616, 0.1357], ["Te", "4a", 0.129, 0.124, 0.3679]], "relaxed_in": "r²SCAN", "starting_structure": "a calculated one from the Alexandria database"}, "values": {"plasma_frequency_eV": 1.57, "rms_fermi_velocity_1e5_m_per_s": 3.01, "resistivity_times_mean_free_path_1e-16_ohm_m2": 64.3, "lowest_plasma_frequency_eV": 1.26, "highest_plasma_frequency_eV": 1.77, "resistivity_times_mean_free_path_along_best_axis_1e-16_ohm_m2": 51.5, "resistivity_times_mean_free_path_along_worst_axis_1e-16_ohm_m2": 92.0}, "ground_state": {"method": "r²SCAN", "program": "dft", "energy_above_hull_meV_per_atom": 48, "magnetic_order": "none"}, "notes_on_the_results": {"notes": ["The plasma frequency is 1.77 eV along b, 1.63 along a and 1.26 along c, with a root mean square of 1.57. On their own k-mesh, these sums have 0.22 states per eV and atom at the Fermi level.", "The resistivity times λ is 51.5 × 10⁻¹⁶ Ω m² along b, 61.1 along a and 92.0 along c, with a harmonic mean of 64.3.", "The remaining notes are on the crystal's structure and ground state.", "Another structure of this formula, one built by analogy in space group Pbca, lies 43 meV per atom below the crystal."]}, "run_times": {"this_property": ["r²SCAN single point with band energies, 5 runs (12 atoms, 200 k-points): from 22 s (bands at 66 k-points) to 72 s (bands at 320 k-points) on 16 vCPUs (Intel Xeon), summing to 4.3 min.", "BoltzTraP2, band interpolation and Boltzmann transport, 3 runs (12 atoms, 7 bands): from 3 s (66 irreducible k-points) to 6 s (389 irreducible k-points) on 4 vCPUs (AMD EPYC), summing to 13 s.", "Together these used 70 vCPU-minutes."]}}